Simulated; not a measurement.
{"formula": "Sc6CoSn2", "space_group": "P-62m", "property": "relaxed structure and formation energy", "method": {"name": "r²SCAN", "program": "dft", "known_error": "On magnetic metals in our tests, it missed measured formation enthalpies by 0.08 eV per atom and volumes by 2% on average. Its competing phases and elements may have used any of our builds. Put on one zero, their energies agreed within 0.13 meV per atom in nine of ten, but about one magnetic run in fifty ended in another state."}, "notes": ["A learned potential took the relaxation's first steps, and DFT finished it. No distortion of lower symmetry was looked for, except any that an order of spins or orbitals brings, so the crystal may be unstable against one.", "The values with spin–orbit coupling rest on a further run, with no atom moved and the spins started along c. All the others leave it out.", "The hull is built from a list of measured and predicted phases of these elements, in the same method. Most of those were relaxed by a learned potential and then loosely by DFT, which in a few left the potential's cell as it was.", "In our tests the cohesive energies of 22 transition metals missed by 0.4 eV per atom on average, and a compound carries its elements' errors in proportion.", "The states at the Fermi level are averaged over about 0.1 eV.", "A label such as Sc1 counts that element's sites, in the structure's order.", "The formation energy is relative to hcp Sc (ferromagnetic in r²SCAN, unlike the real metal; the moments lower that metal by about 40 meV per Sc atom), ferromagnetic fcc Co (lower in r²SCAN than its usual form) and grey Sn.", "Our list of phases has no other structure of this formula, so none was compared.", "r²SCAN puts the magnetic metals Cr, Fe and Co too low in energy beside many of their compounds, so one that has been made can seem unstable, most of all where that element is among its competing phases. In our tests, the formation energies of CoSb, Co₂P, Zr₂Co, HfCo₂, FeGe, FeSi and Cr₃Si lay about 0.1 to 0.2 eV per atom above measured ones, but those of Pt's alloys with Cr or Fe (CrPt₃, FePt, FePt₃ and Fe₃Pt) lay about as far below. r²SCAN puts grey tin, the reference for Sn, about 0.1 eV per atom too far below white tin, the metal (against the real difference in Mehl et al., arXiv:2010.07168). So a metal's formation energy can be about 0.1 eV too high for each Sn atom, as our fit to measured intermetallics also finds, with a wide scatter. That changes its energy above the hull only where elemental Sn is a competing phase.", "r²SCAN can give a metal moments that are too large, or that the real one lacks, and can choose the wrong order."], "values": {"formation_energy_eV_per_atom": -0.49, "energy_above_hull_meV_per_atom": 27, "cohesive_energy_eV_per_atom": 4.42, "band_gap_eV": 0.0, "states_at_fermi_level_per_eV_per_atom": 0.77, "unenhanced_sommerfeld_coefficient_mJ_per_K2_per_mol_of_atoms": 1.82, "density_g_per_cm3": 4.76, "volume_Å3_per_atom": 21.95, "magnetic_order": "ferromagnetic", "kind_of_order_is_decided_in_this_method": true, "net_moment_μB_per_formula_unit": 2.9, "formation_energy_with_spin_orbit_eV_per_atom": -0.491, "band_gap_with_spin_orbit_eV": 0.0, "states_at_fermi_level_with_spin_orbit_per_eV_per_atom": 0.77, "dimensions_of_bonding": 3, "is_polar": false, "nearest_neighbours_Å": {"Sc–Co": 2.6, "Sc–Sn": 3.05}, "neighbours": {"Sc1": "4 Sn at 3.05 Å, 1 Co at 3.10 Å and 8 Sc (4 at 3.25, 2 at 3.48 and 2 at 3.61 Å)", "Sc2": "2 Co at 2.60 Å (88° apart), 2 Sn at 3.11 Å and 10 Sc (6 at 3.25, 2 at 3.48 and 2 at 3.61 Å)", "Co": "9 Sc (6 at 2.60 and 3 at 3.10 Å)", "Sn": "9 Sc (6 at 3.05 and 3 at 3.11 Å) and 2 Sn at 3.61 Å"}, "shortest_distances_of_other_pairs_Å": {"Co–Co": 3.61}, "lowest_mixture_of_other_formulas": [{"formula": "Sc5Sn3", "space_group": "P6_3/mcm", "share_of_atoms": 0.4, "formation_energy_eV_per_atom": -0.753, "structure_is_from": "the Materials Project"}, {"formula": "Sc12Co5Sn", "space_group": "Immm", "share_of_atoms": 0.4, "formation_energy_eV_per_atom": -0.285, "structure_is_from": "Alexandria"}, {"formula": "Sc3Sn", "space_group": "P6_3/mmc", "share_of_atoms": 0.2, "formation_energy_eV_per_atom": -0.509, "structure_is_from": "the Materials Project"}], "energy_above_that_mixture_meV_per_atom": 27}, "structure": {"cell": {"a": 7.951, "c": 3.608}, "sites": [["Sc", "3f", 0.3901, 0, 0], ["Sc", "3g", 0.764, 0, 0.5], ["Co", "1a", 0, 0, 0], ["Sn", "2d", "1/3", "2/3", 0.5]], "relaxed_in": "r²SCAN", "before_relaxation": {"source": "a calculated one from the Alexandria database", "space_group": "P-62m", "cell": {"a": 8.043, "c": 3.523}, "sites": [["Sc", "3f", 0.3835, 0, 0], ["Sc", "3g", 0.7639, 0, 0.5], ["Co", "1a", 0, 0, 0], ["Sn", "2d", "1/3", "2/3", 0.5]]}}, "notes_on_the_results": {"notes": ["The relaxed crystal is itself among the listed phases, one from Alexandria."]}, "run_times": {"relaxation_and_ground_state": ["The learned potential PET-OMat, first guess at the structure, which DFT may not use (9 atoms): 12 s on 4 vCPUs (AMD EPYC).", "r²SCAN single point, 8 runs: from 14 s (9 atoms, 275 k-points, light settings) to 58 s (18 atoms, 30 k-points, spin-polarised) on 4 vCPUs, summing to 4.5 min.", "r²SCAN single point, 12 runs (spin-polarised): from 21 s (9 atoms, 686 k-points) to 2.6 min (18 atoms, 216 k-points, light settings) on 16 vCPUs (AMD EPYC), summing to 12 min.", "r²SCAN relaxation, 6 runs (spin-polarised): from 26 s (9 atoms, 275 k-points, 5 steps) to 2.4 min (18 atoms, 336 k-points, 5 steps) on 16 vCPUs (AMD EPYC), summing to 7.6 min.", "r²SCAN single point with band energies (9 atoms, 672 k-points, bands at 132 k-points, spin-polarised): 33 s on 16 vCPUs (AMD EPYC).", "r²SCAN single point with density of states (9 atoms, 128 k-points, 1,024-point k-mesh for the density of states, spin-polarised): 19 s on 16 vCPUs (AMD EPYC).", "r²SCAN+SOC single point with density of states (9 atoms, 128 k-points, 1,024-point k-mesh for the density of states): 44 s on 16 vCPUs (AMD EPYC).", "Together these used 6.0 vCPU-hours."]}}